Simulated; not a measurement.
{"formula": "MoSeS", "space_group": "R3m", "property": "electronic permittivity and Born charges", "method": {"name": "HSE06 perturbation theory, with the ions held, on the structure from r²SCAN+rVV10", "program": "dft", "known_error": "In our tests of HSE06 on 19 crystals without moments, the electronic permittivity was typically 2% from the measured one, and at worst 35% too low."}, "notes": ["The indices and the reflectance, at normal incidence, hold well below the gap and above the vibrations, and the polarisability is by Clausius and Mossotti's relation. A single permittivity is a mean over directions, and the single index and the reflectance follow from the mean electronic permittivity. The principal indices are listed lowest first, and the birefringence is their spread.", "Tensors have x along a and y in the plane of a and b, and a Born tensor is that of the atom at its site's listed position, with a row for each direction of the field.", "The structure's stability wasn't tested in HSE06."], "caution": "Some of these results are doubtful; see the notes after them.", "structure": {"cell": {"a": 3.241, "c": 19.07}, "sites": [["Mo", "3a", 0, 0, 0], ["Se", "3a", 0, 0, 0.2447], ["S", "3a", 0, 0, 0.4131]], "relaxed_in": "r²SCAN+rVV10", "starting_structure": "a calculated one from the Open Quantum Materials Database"}, "values": {"electronic_permittivity": 12.1, "refractive_index": 3.48, "principal_refractive_indices": [2.468, 3.894, 3.894], "birefringence": 1.426, "reflectance_below_the_gap": 0.307, "electronic_polarisability_Å3_per_formula_unit": 10.9, "electronic_permittivity_tensor": [[15.2, 0, 0], [0, 15.2, 0], [0, 0, 6.09]], "born_charges_e": [{"site": "Mo", "mean": -1.15, "tensor": [[-1.41, 0, 0], [0, -1.41, 0], [0, 0, -0.63]]}, {"site": "Se", "mean": 0.85, "tensor": [[0.99, 0, 0], [0, 0.99, 0], [0, 0, 0.55]]}, {"site": "S", "mean": 0.31, "tensor": [[0.42, 0, 0], [0, 0.42, 0], [0, 0, 0.08]]}]}, "ground_state": {"method": "r²SCAN+rVV10", "program": "dft", "energy_above_hull_meV_per_atom": 7, "magnetic_order": "none"}, "notes_on_the_results": {"notes": ["Where the gap without exact exchange is narrow or closed, as it is here, HSE06's electronic permittivity can be far off.", "The remaining notes are on the crystal's structure and ground state.", "At its size, the gap in r²SCAN+rVV10 is typically 20 to 40% too narrow, by our tests, and can be under half the real one."]}, "run_times": {"this_property": ["HSE06 single point (3 atoms, 100 k-points): 5 s on 16 vCPUs (AMD EPYC).", "HSE06 DFPT permittivity and Born charges with their ground state (3 atoms, 100 k-points): 1.9 min on 16 vCPUs (AMD EPYC).", "HSE06 DFPT permittivity and Born charges with their ground state (3 atoms, 432 k-points, 576-point k-mesh for the field's response in a reduced basis, 48-point k-mesh for the exact exchange in that response): 4.9 min on 32 vCPUs (AMD EPYC).", "Together these used 3.1 vCPU-hours."]}}